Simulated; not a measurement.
{"formula": "HfZr2Ti", "space_group": "I-4m2", "property": "Bader charges", "method": {"name": "r²SCAN, with Bader's analysis of the density", "program": "our DFT code", "known_error": "In our tests on over 100 crystals, our DFT code's and VASP's mean charges of an element differed by 0.01 e in the median, and by about 0.3 e at most, in perchlorates, where our DFT code's match a calculation with all the electrons."}, "notes": ["Sites are numbered by element in the order of the structure's list, and are given only where an element's atoms differ by 0.05 e or more.", "A Bader charge is not an oxidation state: in a salt it's usually smaller, and in an alloy it also counts how the atoms share the space.", "Our own script averages the atoms' charges, and gives any maximum of the density on a bond between two like atoms of a non-metal or metalloid to those atoms.", "Electrons between the atoms, as in an electride, count as an atom's unless the density has a maximum there.", "The values leave out spin–orbit coupling."], "caution": "The crystal's structure or ground state is in some doubt; see the notes after the results.", "structure": {"cell": {"a": 4.433, "c": 8.81}, "sites": [["Hf", "2a", 0, 0, 0], ["Zr", "2b", 0, 0, 0.5], ["Zr", "2c", 0, 0.5, 0.25], ["Ti", "2d", 0, 0.5, 0.75]], "relaxed_in": "r²SCAN", "starting_structure": "a calculated one from the Alexandria database"}, "values": {"mean_charges_e": {"Hf": -0.63, "Zr": 0.14, "Ti": 0.35}, "charges_of_unlike_sites_e": {"Zr1": 0.17, "Zr2": 0.1}, "mean_basin_volumes_Å3": {"Hf": 26.3, "Zr": 21.7, "Ti": 16.9}}, "ground_state": {"method": "r²SCAN", "program": "our DFT code", "energy_above_hull_meV_per_atom": 127, "magnetic_order": "ferromagnetic", "kind_of_order_is_decided_in_this_method": false}, "notes_on_the_results": {"notes": ["The remaining notes are on the crystal's structure and ground state.", "The magnetic order is undecided, since the lowest states are too close to rank with confidence. DFT often gives a metal weak moments that the real one lacks, so this one's may not be real."]}, "run_times": {"this_property": ["Our DFT code, r²SCAN single point with Bader charges (4 atoms, 3,456 k-points, spin-polarised): 55 s on 16 vCPUs (Intel Xeon)."]}}